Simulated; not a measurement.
{"defect": "interstitial H", "place": "4.0 Å into the amorphous La₂O₃ from interface 1, amorphous La₂O₃ under amorphous SiO₂", "stack": "amorphous La₂O₃ on amorphous SiO₂", "series": ["interstitial H in a stack of amorphous La₂O₃ on amorphous SiO₂, by its depth at interface 1, amorphous La₂O₃ under amorphous SiO₂"], "model": "The clean cell has 195 atoms and is 11.0 × 11.0 Å in the plane. It repeats 13 Å of amorphous La₂O₃ and 13 Å of amorphous SiO₂, with no vacuum. The periodic stack has 13 Å of amorphous La₂O₃ and 13 Å of amorphous SiO₂, with two abrupt interfaces and no hydrogen. Both glasses were melted and quenched together, with walls to keep their cations from mixing, on the learned potential NEP89, and then annealed on the learned potential PET-MAD, while a restraint kept the layers from polarising along the normal. This one was chosen from 8 that r²SCAN relaxed, by their energies, gaps, built-in fields and odd coordinations. r²SCAN aged it by keeping whichever of 280 local disturbances lowered it, and relaxed its atoms and its period at a fixed area. It is one model of many possible local structures.", "method": "Plane-wave PAW DFT in our DFT code, with waves that fade out about a cutoff of 510 eV and end at 561, the one k-point (¼, ¼, ¼) and 0.01 eV of Gaussian smearing. The meta-GGA r²SCAN and the screened hybrid HSE06 each relaxed all the atoms, at a fixed lattice. The learned potential PET-MAD, which knows no charge, relaxed 70 starts near this site and proposed 32 forms. Rough neutral single points, and then the relaxed states' orbitals, suggested which charges could be stable with the Fermi level between about -0.3 and 5.0 eV on HSE06's scale below. No charge past ±4 was tried, nor past ±2 in a cell that differs from the clean one only by an O atom or an added H. r²SCAN relaxed the likeliest forms, and some that were built by rule, with the charge +2, +1, 0 or −1. In each charge that it held, it also relaxed any new form among the lowest two that another learned potential found from those forms and 32 or more distortions. That search had two rounds, whose starts and forms are counted together, repeats included. The second had more and other distortions, and handed up to twice as many forms to r²SCAN. HSE06 relaxed the lowest of them and further starts, with the charge +2, +1, 0 or −1. Each charge's lowest state was then solved again, in every functional, with a free spin and a search for lower electronic states. A charge counts only if it stays at the defect. Its periodic images are removed by this study's own solution of Komsa and Pasquarello's model, with a Gaussian charge and a fitted dipole between layers of calculated permittivity, lined up at the far atoms. As a check, HSE06 relaxed each state again in a cell of twice the area, without that search. A layer's band edges are calculated apart, in the same functional on a k-mesh, and lined up by the potential at its inner atoms. They are the bulk material's, and lack a thin layer's confinement, though a monolayer's are those of the lone sheet. A crystal's have r²SCAN's shift from spin–orbit coupling, which nothing else has, and a glass's lie in the tails of its bands. No energy has vibrations or temperature.", "known_errors": "Against 10 measured levels of dangling bonds at Si and SiC under SiO₂, HSE06 was 0.58 eV off on average (28% of the gap). That failed our check, as it did no better between like cases than predicting no change. On Si its +1/0 levels were on average 0.31 eV too low (28%), and its 0/−1 levels 0.13 eV too high (12%). On SiC those of a C adatom over a second-layer C, which may not be the measured centre, were 2.01 eV too high (62%). Against 46 measured levels of main-group defects in bulk crystals, placed in the middle of such stacks' channels, HSE06 gave a value for 43, and was 0.13 eV off on average (7% of the gap). That missed our marks, but beat predicting no change between like cases. Against 24 measured levels of transition metals placed likewise, HSE06 was 0.18 eV off on average (13% of the gap). That passed our check. Against 9 measured levels in insulators, which are less surely assigned, HSE06 gave a value for 7, and was 0.54 eV off on average (8% of the insulator's calculated gap), mostly too low. That missed our marks, but beat predicting no change between like cases. Against 36 measured valence offsets at insulators, HSE06 was 0.73 eV off on average (36% of their size), mostly too low. That missed our marks, but beat predicting no change between like cases. HSE06's isotropic hyperfine couplings were a median of 22% from 9 measured ones. That missed our marks, but beat predicting no change between like cases. A 4×4 k-mesh moved r²SCAN's formation energies of seven defects by up to 0.03 eV (about 1%) in a stack on Si that is 12 Å wide, and a Si vacancy's by 0.18 eV (about 5%) in one of 11 Å. The search for forms had one round unless the method says two, and it can miss a lower one, above all in a glass. After one round, a harder search put some charge over 0.1 eV lower in r²SCAN in 18 of 70 random defects, by 0.55 eV on average (19% of those formation energies) and up to 1.3. After two, a third round did so in 8 of 50 others, by 0.47 eV on average (23% of those formation energies) and up to 1.0. A state with fewer than two unpaired electrons had our DFT code's light search for lower electronic states, and its standard one lowered none of 180 such states. In 139 defects, VASP's r²SCAN levels on the same structures differed by 0.02 eV on average (0.8% of the first layer's HSE06 gap).", "notes": ["In charge 0 the atoms ended in different forms in HSE06 and r²SCAN, so part of their difference is one of structure.", "In HSE06's charge 0 the H is no atom or hydride, but still a proton on an anion, and each electron beyond charge +1 lies on the stack's own atoms beside it.", "In HSE06's charge +2 the atoms that have moved or rebonded reach nearly or right across the cell, so that form may need its own periodic images. ", "In a cell of twice the area, charge 0 didn't stay at the defect or gave no result, so it may be bound only by the small cell.", "A level within about 1 eV of an edge of amorphous La₂O₃ may be that of a carrier which the glass traps by itself, beside the defect.", "In charge +2 it lies 2.7 Å into the amorphous La₂O₃ from interface 1, amorphous La₂O₃ under amorphous SiO₂.", "In charge −1 it lies 2.4 Å into the amorphous La₂O₃ from interface 1, amorphous La₂O₃ under amorphous SiO₂."], "conventions": "Edges, levels and orbitals count from each functional's own valence edge of amorphous La₂O₃, where that layer comes nearest to the defect. A formation energy has the Fermi level there, and exchanges atoms with H₂ molecules. Atoms keep their numbers in the clean stack. The near atoms' places count from the defect's centre, with z across the layers. Each is at its periodic image nearest that, so a bond may cross the cell's edge. An IAO charge is an atom's charge in our DFT code's intrinsic atomic orbitals. A distortion includes any shift of whole layers against each other, which so small a cell can exaggerate.", "band_edges_eV": {"HSE06": {"amorphous La₂O₃": {"valence": 0.0, "conduction": 4.72}, "amorphous SiO₂": {"valence": -2.12, "conduction": 5.35}}, "HISS": {"amorphous La₂O₃": {"valence": 0.0, "conduction": 5.35}, "amorphous SiO₂": {"valence": -2.4, "conduction": 6.14}}, "TASK": {"amorphous La₂O₃": {"valence": 0.0, "conduction": 4.85}, "amorphous SiO₂": {"valence": -2.18, "conduction": 6.32}}, "r²SCAN": {"amorphous La₂O₃": {"valence": 0.0, "conduction": 3.73}, "amorphous SiO₂": {"valence": -1.91, "conduction": 4.46}}}, "lowest held charges as the Fermi level rises through the gap of amorphous La₂O₃": {"HSE06": ["+2 (with carriers in a trap beside the site)", "+1", "−1"], "HISS": ["+2 (with carriers in a trap beside the site)", "+1", "−1"], "TASK": ["+1", "−1"], "r²SCAN": ["+2 (with carriers in a trap beside the site)", "+1", "−1"]}, "U = E(q+1) + E(q−1) − 2E(q), in eV, by q": {"0": {"HSE06": -1.78, "HISS": -1.8, "TASK": -2.38, "r²SCAN": -1.78}}, "agreement_of_the_functionals": {"formation_energies_of_one_sign": "4 of 4"}, "run_times": ["r²SCAN relaxation in our DFT code, 37 runs (195 to 196 atoms): 94 to 1,689 s each on 16 vCPUs (AMD EPYC, AMD EPYC 9755, AMD EPYC 9R45, Intel Xeon, Intel Xeon 6975P-C).", "search of the defect's forms with the learned potential PET-MAD, 2 runs (196 atoms): 306 to 329 s each on 16 vCPUs (AMD EPYC, Intel Xeon).", "r²SCAN single point with a search for lower states in our DFT code, 5 runs (195 to 196 atoms): 114 to 826 s each on 16 vCPUs (AMD EPYC, Intel Xeon, Intel Xeon 6975P-C).", "r²SCAN rough single points on the proposed forms in our DFT code, 8 runs (196 atoms): 88 to 367 s each on 16 vCPUs (AMD EPYC, AMD EPYC 9755, Intel Xeon).", "relaxations with a learned potential, and not DFT, 8 runs (196 atoms): 8 to 17 s each on one shared H100.", "HSE06 relaxation in our DFT code, 9 runs (195 to 196 atoms): 438 to 2,177 s each on 16 vCPUs (AMD EPYC, AMD EPYC 9755, Intel Xeon).", "HSE06 single point with a search for lower states in our DFT code (195 atoms): 28 s on one H200.", "HSE06 single point with a search for lower states in our DFT code, 4 runs (196 atoms): 471 to 609 s each on 32 vCPUs (AMD EPYC).", "HISS single point with a search for lower states in our DFT code, 4 runs (196 atoms): 44 to 45 s each on one H100.", "HISS single point with a search for lower states in our DFT code (195 atoms): 43 s on one H200.", "TASK single point with a search for lower states in our DFT code, 3 runs (195 to 196 atoms): 116 to 252 s each on 16 vCPUs (AMD EPYC, Intel Xeon 6975P-C).", "TASK single point with a search for lower states in our DFT code, 2 runs (196 atoms): 12 s each on one H100.", "HSE06 single point with a search for lower states in our DFT code, 3 runs (196 atoms): 30 to 46 s each on one H100.", "r²SCAN relaxation in our DFT code (195 atoms): 14 s on one H100.", "HSE06 relaxation in our DFT code, 5 runs (390 to 391 atoms): 36 to 146 s each on one H100."]}